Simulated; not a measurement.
{"formula": "Y2FeIr4B4", "space_group": "Fmmm", "property": "plasma frequency and Fermi velocity", "method": {"name": "r²SCAN", "program": "The DFT code and BoltzTraP2 26.3.1", "known_error": "In our tests on 28 metals, its plasma frequencies missed the measured ones by 13% in the median and were mostly too high, most of all in the magnets Fe and FeSn, at 1.7 and 2.6 times the measured."}, "notes": ["BoltzTraP2 interpolated the bands from 240 irreducible k-points. The sums over the Fermi surface are at 300 K, without spin–orbit coupling. The plasma frequency is Drude's, unscreened. All electrons are taken to have one mean free path λ, which isn't calculated. Correlations that make electrons heavier are left out.", "The remaining notes are on the crystal's structure and ground state.", "r²SCAN puts the magnetic metals Cr, Fe and Co too low in energy beside many of their compounds, so one that has been made can seem unstable, most of all where that element is among its competing phases."], "values": {"plasma_frequency_eV": 2.82, "rms_fermi_velocity_1e5_m_per_s": 4.87, "resistivity_times_mean_free_path_1e-16_ohm_m2": 31.1, "lowest_plasma_frequency_eV": 2.68, "highest_plasma_frequency_eV": 2.91, "resistivity_times_mean_free_path_along_best_axis_1e-16_ohm_m2": 28.2, "resistivity_times_mean_free_path_along_worst_axis_1e-16_ohm_m2": 33.2}, "structure": {"cell": {"a": 5.441, "b": 9.385, "c": 11.331}, "sites": [["Y", "8i", 0, 0, 0.3627], ["Fe", "4a", 0, 0, 0], ["Ir", "8e", 0.25, 0.25, 0], ["Ir", "8f", 0.25, 0.25, 0.25], ["B", "16m", 0, 0.1478, 0.1298]], "relaxed_in": "r²SCAN", "starting_structure": "a calculated one from the Open Quantum Materials Database"}, "ground_state": {"method": "r²SCAN", "program": "dft", "energy_above_hull_meV_per_atom": 54, "magnetic_order": "none"}, "notes_on_the_results": {"notes": ["The plasma frequency is 2.91 eV along b, 2.85 along c and 2.68 along a, with a root mean square of 2.82. On their own k-mesh, these sums have 0.17 states per eV and atom at the Fermi level.", "The resistivity times λ is 28.2 × 10⁻¹⁶ Ω m² along b, 32.5 along a and 33.2 along c, with a harmonic mean of 31.1."]}, "run_times": {"this_property": ["r²SCAN single point with band energies, 3 runs (11 atoms, 360 k-points): from 10 s (bands at 96 k-points) to 14 s (bands at 320 k-points) on 16 vCPUs (AMD EPYC), summing to 35 s.", "BoltzTraP2, band interpolation and Boltzmann transport, 2 runs (11 atoms, 4 bands): 4 s (96 irreducible k-points) and 4 s (240 irreducible k-points) on 4 vCPUs (AMD EPYC).", "Together these used 9.9 vCPU-minutes."]}}